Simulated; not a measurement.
{"formula": "SnS", "space_group": "Pnma", "property": "infrared spectrum", "method": {"name": "r²SCAN+rVV10, from the harmonic vibrations at Γ and the Born charges, with the response to a field in r²SCAN", "program": "dft", "known_error": "In our tests of r²SCAN on 200 measured infrared and Raman lines of 41 crystals, half of the frequencies were within 1.6% and nine in ten within 7%, soft ones worst, but no intensity was compared with a measurement."}, "notes": ["The lines are at their harmonic, transverse frequencies. Stability away from Γ wasn't calculated. Only some are described one by one, mostly the strongest. Intensities are areas, averaged over directions and for a mole of the formula as it's written. A relative one has the largest as 100, and is null where symmetry forbids the line. Brackets give the direction of the field that is absorbed. Only the main shares of the kinetic energy are given. A line with no motion named may still stretch bonds.", "The values leave out spin–orbit coupling."], "caution": "Some of these results are doubtful; see the notes after them.", "values": {"infrared_active_lines": 7, "strongest_line_cm-1": 169, "its_intensity_km_per_mol": 537, "total_intensity_km_per_mol": 1448, "highest_polar_longitudinal_frequency_cm-1": 287, "lines": [{"frequency_cm-1": 42, "symmetry": "Ag", "relative_intensity": null, "raman_active": true, "kinetic_energy": "Sn 86%"}, {"frequency_cm-1": 98, "symmetry": "B1u (∥ c)", "relative_intensity": 6, "raman_active": false, "kinetic_energy": "Sn 85%"}, {"frequency_cm-1": 169, "symmetry": "B2u (∥ b)", "relative_intensity": 100, "raman_active": false, "kinetic_energy": "S 79%, Sn 21%", "motion": "stretches Sn–S"}, {"frequency_cm-1": 192, "symmetry": "B3u (∥ a)", "relative_intensity": 88, "raman_active": false, "kinetic_energy": "S 79%, Sn 21%", "motion": "stretches Sn–S"}, {"frequency_cm-1": 197, "symmetry": "B1u (∥ c)", "relative_intensity": 33, "raman_active": false, "kinetic_energy": "S 72%, Sn 28%"}, {"frequency_cm-1": 229, "symmetry": "B1u (∥ c)", "relative_intensity": 32, "raman_active": false, "kinetic_energy": "S 92%", "motion": "stretches Sn–S"}, {"frequency_cm-1": 233, "symmetry": "B3u (∥ a)", "relative_intensity": 10, "raman_active": false, "kinetic_energy": "S 89%", "motion": "stretches Sn–S"}, {"frequency_cm-1": 292, "symmetry": "B2g", "relative_intensity": null, "raman_active": true, "kinetic_energy": "S 82%, Sn 18%", "motion": "stretches Sn–S"}], "all_absorbing_lines_cm-1": [75, 98, 169, 192, 197, 229, 233], "their_relative_intensities": [0, 6, 100, 88, 33, 32, 10]}, "structure": {"cell": {"a": 11.177, "b": 3.956, "c": 4.444}, "sites": [["Sn", "4c", 0.1186, 0.25, 0.1289], ["S", "4c", 0.3501, 0.25, 0.0154]], "relaxed_in": "r²SCAN+rVV10", "starting_structure": "a measured one from the Crystallography Open Database"}, "ground_state": {"method": "r²SCAN+rVV10", "program": "dft", "energy_above_hull_meV_per_atom": 0, "magnetic_order": "none"}, "notes_on_the_results": {"notes": ["By symmetry, the optical modes are 4Ag + 2B1g + 4B2g + 2B3g, seen in Raman spectra alone; 3B1u + B2u + 3B3u, seen in infrared spectra alone; and 2Au, seen in neither.", "The measured lines, matched by symmetry and order, are from Ahmed (arXiv:2609.28671; at 300 K).", "The second strongest line, at 192 cm⁻¹, is 88% as strong as the strongest, so a small error could make them change places.", "The Born charges, as means over directions and each element's atoms, are 3.48 for Sn and −3.48 for S.", "The remaining notes are on the crystal's structure and ground state.", "At its size, the gap in r²SCAN+rVV10 is typically 20 to 40% too narrow, by our tests, and can be under half the real one."]}, "run_times": {"this_property": ["r²SCAN+rVV10 finite-difference Γ-point phonons with their ground state (8 atoms, 120 k-points): 2.0 min on 16 vCPUs (Intel Xeon).", "r²SCAN DFPT permittivity and Born charges with their ground state (8 atoms, 120 k-points, 1,024-point k-mesh for the field's response in a reduced basis): 3.4 min on 16 vCPUs (AMD EPYC).", "Together these used 87 vCPU-minutes."]}}